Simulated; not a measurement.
{"formula": "TlV3O6(SeO3)2", "space_group": "P6_3", "property": "refractive index and optical absorption", "method": {"name": "r²SCAN+rVV10 by independent particles, moved to HSE06's gap, without excitons, local fields, phonons or spin–orbit coupling", "program": "dft", "known_error": "In our tests on 54 crystals with direct gaps over 1.2 eV, it missed the refractive index measured below the gap by 3% on average, while Abbe numbers were about a quarter too high, and absorption near the edge was often only half the measured."}, "notes": ["If p, d or f levels of Tl form a band edge, spin–orbit coupling mixes them, which can brighten a weak or forbidden transition, though not one that parity forbids.", "The onsets share the error of HSE06's gap. In our tests on 25 oxides of early transition metals to which it gave 2 to 4 eV, HSE06 missed the measured gap, mostly an edge of absorption, by 0.4 eV on average, and was usually too wide.", "The remaining notes are on the crystal's structure and ground state.", "In our tests on thirteen oxides of pentavalent V, the gap in r²SCAN was from 13% narrower than the measured one to 30% wider, and more often wider."], "structure": {"cell": {"a": 7.06, "c": 11.287}, "sites": [["Tl", "2b", "1/3", "2/3", 0.016], ["V", "6c", 0.1233, 0.3343, 0.3615], ["Se", "2a", 0, 0, 0.1363], ["Se", "2b", "1/3", "2/3", 0.5922], ["O", "6c", 0.0797, 0.5396, 0.3354], ["O", "6c", 0.1179, 0.8656, 0.2027], ["O", "6c", 0.1239, 0.8707, 0.8953], ["O", "6c", 0.1983, 0.7828, 0.5268]], "relaxed_in": "r²SCAN+rVV10", "starting_structure": "a calculated one from the Materials Project"}, "values": {"refractive_index_at_long_wavelengths": 2.21, "electronic_permittivity": 4.87, "refractive_index_at_589_nm": 2.3, "refractive_index_at_589_nm_by_polarisation": {"across c": 2.4, "along c": 2.1}, "birefringence_at_long_wavelengths": 0.266, "birefringence_at_589_nm": 0.297, "abbe_number": 18, "onset_of_direct_absorption_at_1_per_μm_eV": 4.04, "onset_above_band_gap_eV": 0.09, "onset_of_direct_absorption_at_10_per_μm_eV": 4.36, "direct_absorption_at_589_nm_per_μm": 0, "efficiency_of_an_ideal_solar_cell_0.5_μm_thick_by_direct_absorption_percent": 0.0}, "ground_state": {"method": "r²SCAN+rVV10", "program": "dft", "energy_above_hull_meV_per_atom": 0, "magnetic_order": "none"}, "notes_on_the_results": {"notes": ["Every transition is moved up by 1.13 eV, which makes the least direct gap 4.01 eV, as in HSE06. The band gap in HSE06 is 3.95 eV, and without phonons nothing is absorbed between the two.", "The transition across r²SCAN+rVV10's least direct gap, at M, is weak: its Kane energy 2|p|²/m is 0.03 eV, as a mean over polarisations (0.00 across c and 0.08 along c). That is summed over the 2 transitions within about 0.03 eV of the lowest. The first transition at that point whose mean Kane energy is 1 eV or more lies 0.75 eV higher.", "The polarisations' onsets lie close together: their spread, from where one reaches 1 per μm to where all do, is 0.04 eV.", "Up to 11 eV, the mean ε₂, smoothed by 0.1 eV, has peaks of 8.6 at 5.1 eV and 5.6 at 7.4 eV."]}, "run_times": {"this_property": ["HSE06 single point with band energies (36 atoms, 32 k-points, bands at 3 k-points): 70 s on 16 vCPUs (AMD EPYC).", "r²SCAN+rVV10 single point with independent-particle optics (36 atoms, 48 k-points, 292 bands, k·p interpolation between the k-points): 33 s on 16 vCPUs (AMD EPYC).", "r²SCAN+rVV10 single point with independent-particle optics (36 atoms, 48 k-points, 1 k-point for the optics, 86 empty bands): 44 s on 16 vCPUs (Intel Xeon).", "Together these used 39 vCPU-minutes."]}}